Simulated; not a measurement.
{"material": "amorphous Hf₄₇Al₂₅Zr₁₆Ta₁₂ oxide", "family": "amorphous high-κ oxides", "design": {"base": "Hf", "second": "Zr", "second_percent": 16, "third": "Al", "third_percent": 25, "fourth": "Ta", "fourth_percent": 12, "nitrogen": 0}, "nominal_atomic_percent": {"Al": 8.52, "Hf": 16.01, "O": 65.93, "Ta": 4.09, "Zr": 5.45}, "method": "One cell of this glass, which learned potentials quenched from the melt and DFT then relaxed. One cell's values scatter about the glass's. Springs kept the hot anions from pairing. So fast a quench leaves more disorder than a real glass has, and the composition may really crystallise or unmix. VASP then calculated the cells in r²SCAN+rVV10 at one k-point, without spin. A cell counts as relaxed if no force is over 0.15 eV/Å. A learned potential proposes how the ions follow a strain or a field, and directions in which it slides are pinned. That can leave one cell's modulus a fifth too high. The moduli are Voigt's averages, an upper bound. Neighbours are counted within 1.32 times the cation's usual distance to its three nearest anions, and their means are over the cations. The mean bond length averages each kind of bond's median. The formation energy is from the elements' crystals and molecules, whose runs had their own cutoff and k-meshes, with no correction. The electrons' responses are plain r²SCAN's. The spectrum is of independent electrons on a finer mesh, with the empty bands raised by HSE06's shift. Tauc's line is fitted where α is 30,000 to 200,000 per cm, and no gap is given where it ends well below the cells' lowest transitions. The index is at 633 nm, from ε∞ in a finite field, with that spectrum's dispersion.", "check_against_measurements": {"summary": "Against measurements on dense films and bulk glasses of oxides and oxynitrides, this method's mean error, and its root-mean-square error in a change, were: density 1% low and 5% (45 cases); Young's modulus 18% low and 21% (29 cases); index 1% high and 3% (34 cases); dielectric constant κ 3% low and 37% (76 cases); Tauc gap 13% low and 23% (31 cases, and 1 with no value). Over amorphous materials of all sorts, they were 1% high and 2% for 50 bond lengths, and 1% high and 13% for 53 coordination numbers. No formation energy or thermal conductivity was compared.", "properties": {"density": {"bar": "met", "least_change_taken_as_resolved": "12%"}, "Young's modulus": {"bar": "missed, with an error in a change of 21% (23% among films), against a bar of 11% and 64% for predicting no change", "least_change_taken_as_resolved": "26%"}, "refractive index": {"bar": "missed, with an error in a change of 4.1% among films, against a bar of 3.5% and 19% for predicting no change", "least_change_taken_as_resolved": "7%"}, "dielectric constant κ": {"bar": "missed, with an error in a change of 37% (45% among films), against a bar of 15% and 90% for predicting no change", "least_change_taken_as_resolved": "57%"}, "Tauc gap": {"bar": "missed, with an error in a change of 23%, against a bar of 9% and 39% for predicting no change", "least_change_taken_as_resolved": "26%"}, "mean bond length": {"bar": "missed, with an error in a change of 2.7% among films, against a bar of 2% and 22% for predicting no change", "least_change_taken_as_resolved": "4%"}, "mean coordination number": {"bar": "missed, with an error in a change of 13% (15% among films), against a bar of 10% and 69% for predicting no change", "least_change_taken_as_resolved": "17%"}}}, "atoms_in_the_cell": {"Al": 8, "Hf": 15, "O": 64, "Ta": 4, "Zr": 6}, "density_g_per_cm3": 7.651, "youngs_modulus_gpa": 156.312, "mean_coordination": 6.121, "mean_bond_length_angstrom": 2.048, "formation_energy_ev_per_atom": -3.518, "bulk_modulus_gpa": 122.599, "shear_modulus_gpa": 60.704, "failures": [], "structure_from_the_learned_potential": {"cubic_cell_side_angstrom": 10.442, "positions_angstrom": {"Al": [[0.195, 0.404, 5.425], [8.5, 3.246, 1.801], [4.171, 2.176, 3.616], [9.024, 9.931, 7.964], [8.115, 5.794, 7.959], [9.053, 7.592, 5.807], [6.421, 9.17, 9.71], [7.631, 8.062, 3.076]], "Hf": [[5.533, 9.967, 4.004], [2.947, 1.246, 6.141], [9.139, 0.507, 2.881], [3.37, 4.296, 1.458], [9.565, 8.14, 10.365], [3.47, 9.764, 9.789], [3.534, 6.313, 9.105], [7.995, 2.877, 8.962], [4.436, 4.589, 6.36], [7.022, 5.656, 0.265], [5.944, 1.703, 0.842], [10.287, 6.514, 2.565], [0.965, 3.417, 3.762], [4.725, 8.261, 6.639], [4.803, 7.433, 1.637]], "O": [[2.237, 0.772, 9.021], [1.548, 10.253, 6.472], [3.811, 8.541, 3.175], [3.538, 6.016, 2.483], [0.878, 5.548, 4.004], [0.42, 10.213, 3.764], [2.265, 10.237, 0.955], [1.318, 1.885, 5.074], [6.242, 1.152, 5.151], [7.216, 2.431, 7.117], [7.819, 3.861, 3.548], [0.064, 6.697, 6.415], [9.509, 1.172, 8.508], [7.819, 7.061, 6.87], [4.685, 5.86, 4.708], [2.742, 2.906, 2.868], [7.841, 9.742, 3.712], [6.455, 4.388, 5.611], [2.835, 7.937, 5.742], [5.099, 3.702, 2.863], [4.08, 4.356, 8.304], [8.549, 6.575, 9.548], [5.399, 9.437, 8.284], [5.939, 8.327, 5.107], [6.671, 1.476, 9.343], [6.626, 6.273, 2.502], [1.399, 2.718, 0.024], [7.524, 10.203, 7.092], [4.226, 2.707, 0.351], [7.021, 3.596, 0.7], [2.471, 5.051, 5.803], [2.432, 4.849, 10.147], [5.262, 10.216, 0.223], [9.953, 10.269, 1.031], [0.139, 4.836, 8.842], [3.496, 7.861, 0.172], [7.005, 4.735, 8.89], [9.451, 2.921, 0.047], [8.131, 9.313, 9.445], [1.315, 7.828, 3.024], [6.131, 8.749, 2.399], [1.712, 3.181, 7.48], [9.771, 9.211, 6.35], [4.809, 6.467, 7.495], [8.808, 7.855, 1.741], [3.049, 8.482, 8.262], [10.264, 3.914, 5.433], [0.176, 9.128, 8.861], [4.478, 10.257, 6.118], [4.905, 5.533, 0.417], [1.261, 4.608, 1.907], [9.124, 4.982, 1.418], [4.298, 1.733, 7.75], [5.199, 1.107, 2.612], [0.408, 6.645, 0.529], [7.769, 1.548, 1.829], [8.919, 4.31, 7.29], [6.237, 7.581, 0.021], [9.148, 1.354, 5.032], [8.828, 7.149, 4.108], [1.888, 6.293, 7.962], [3.35, 0.562, 4.109], [9.982, 2.531, 2.7], [4.042, 2.856, 5.294]], "Ta": [[0.356, 4.493, 0.199], [6.156, 4.902, 3.772], [0.747, 4.795, 6.984], [6.054, 0.829, 7.042]], "Zr": [[3.026, 2.809, 9.074], [2.64, 6.586, 4.243], [1.293, 8.254, 7.192], [2.194, 9.72, 2.862], [0.406, 0.979, 10.056], [8.321, 3.135, 5.532]]}}, "structure_relaxed_by_dft": {"cubic_cell_side_angstrom": 10.403, "positions_angstrom": {"Al": [[0.202, 0.391, 5.407], [8.46, 3.223, 1.799], [4.156, 2.166, 3.616], [8.998, 9.901, 7.935], [8.068, 5.778, 7.933], [8.993, 7.576, 5.792], [6.403, 9.146, 9.673], [7.57, 8.016, 3.073]], "Hf": [[5.551, 9.96, 3.99], [2.921, 1.248, 6.142], [9.103, 0.499, 2.878], [3.363, 4.284, 1.458], [9.555, 8.135, 10.347], [3.471, 9.73, 9.718], [3.534, 6.294, 9.081], [7.979, 2.874, 8.943], [4.429, 4.578, 6.347], [7.02, 5.65, 0.27], [5.916, 1.696, 0.834], [10.234, 6.497, 2.567], [0.962, 3.409, 3.752], [4.735, 8.224, 6.589], [4.778, 7.424, 1.622]], "O": [[2.241, 0.775, 8.941], [1.558, 10.189, 6.434], [3.794, 8.523, 3.152], [3.528, 5.999, 2.483], [0.844, 5.527, 4.003], [0.423, 10.165, 3.747], [2.223, 10.221, 0.91], [1.307, 1.873, 5.059], [6.249, 1.201, 5.118], [7.186, 2.439, 7.107], [7.782, 3.836, 3.524], [0.044, 6.671, 6.389], [9.486, 1.177, 8.472], [7.755, 7.055, 6.856], [4.661, 5.841, 4.702], [2.735, 2.898, 2.865], [7.807, 9.696, 3.717], [6.441, 4.383, 5.6], [2.843, 7.907, 5.716], [5.084, 3.682, 2.848], [4.068, 4.348, 8.283], [8.533, 6.552, 9.508], [5.369, 9.411, 8.256], [5.936, 8.266, 5.039], [6.668, 1.445, 9.308], [6.594, 6.272, 2.489], [1.4, 2.699, 0.034], [7.501, 10.16, 7.059], [4.215, 2.703, 0.347], [6.996, 3.575, 0.682], [2.457, 5.025, 5.774], [2.421, 4.834, 10.117], [5.238, 10.174, 0.231], [9.9, 10.192, 1.031], [0.143, 4.791, 8.806], [3.456, 7.846, 0.173], [6.97, 4.722, 8.862], [9.416, 2.892, 0.079], [8.11, 9.27, 9.404], [1.301, 7.805, 3.013], [6.113, 8.748, 2.357], [1.719, 3.149, 7.427], [9.737, 9.174, 6.331], [4.808, 6.443, 7.469], [8.743, 7.803, 1.732], [3.063, 8.429, 8.217], [10.213, 3.872, 5.415], [0.199, 9.119, 8.835], [4.495, 10.224, 6.072], [4.877, 5.524, 0.417], [1.258, 4.588, 1.913], [9.073, 4.965, 1.418], [4.305, 1.727, 7.744], [5.157, 1.09, 2.594], [0.406, 6.618, 0.53], [7.718, 1.532, 1.843], [8.881, 4.3, 7.27], [6.197, 7.551, 10.398], [9.116, 1.328, 5.011], [8.773, 7.103, 4.102], [1.884, 6.258, 7.926], [3.322, 0.571, 4.109], [9.945, 2.51, 2.689], [4.034, 2.844, 5.29]], "Ta": [[0.349, 4.477, 0.209], [6.133, 4.896, 3.763], [0.734, 4.771, 6.948], [6.036, 0.837, 7.032]], "Zr": [[3.012, 2.809, 9.045], [2.619, 6.564, 4.226], [1.297, 8.208, 7.164], [2.193, 9.703, 2.834], [0.43, 0.949, 10.025], [8.269, 3.098, 5.502]]}}, "run_times": ["melt and quench on the learned potential PET-MAD-S 1.6 (with VASP's single points, to correct its pressure), 6 runs (97 to 102 atoms): 4,294 to 6,239 s each on 4 vCPUs (AMD EPYC).", "r²SCAN+rVV10 relaxation in VASP, 6 runs (97 to 102 atoms): 342 to 574 s each on 16 vCPUs (AMD EPYC, Intel Xeon).", "r²SCAN response to a field in VASP, 4 runs (97 to 102 atoms): 851 to 2,291 s each on 16 vCPUs (AMD EPYC, Intel Xeon).", "r²SCAN+rVV10 force constants in VASP, 4 runs (97 to 102 atoms): 632 to 938 s each on 16 vCPUs (AMD EPYC, Intel Xeon).", "r²SCAN+rVV10 elastic constants in VASP, 6 runs (97 to 102 atoms): 761 to 1,141 s each on 16 vCPUs (AMD EPYC, Intel Xeon).", "HSE06 levels in VASP, 4 runs (97 to 102 atoms): 200 to 275 s each on 16 vCPUs (AMD EPYC, Intel Xeon).", "r²SCAN optical spectrum in VASP, 4 runs (97 to 102 atoms): 681 to 778 s each on 16 vCPUs (AMD EPYC)."]}